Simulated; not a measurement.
{"formula": "Pd13In3", "space_group": "Amm2", "property": "plasma frequency and Fermi velocity", "method": {"name": "r²SCAN", "program": "The DFT code and BoltzTraP2 26.3.1", "known_error": "In our tests on 28 metals, its plasma frequencies missed the measured ones by 13% in the median and were mostly too high, most of all in the magnets Fe and FeSn, at 1.7 and 2.6 times the measured."}, "notes": ["BoltzTraP2 interpolated the bands from 2504 irreducible k-points. The sums over the Fermi surface are at 300 K, without spin–orbit coupling. The plasma frequency is Drude's, unscreened. All electrons are taken to have one mean free path λ, which isn't calculated. Correlations that make electrons heavier are left out."], "values": {"plasma_frequency_eV": 4.35, "rms_fermi_velocity_1e5_m_per_s": 4.66, "resistivity_times_mean_free_path_1e-16_ohm_m2": 13.2, "lowest_plasma_frequency_eV": 4.19, "highest_plasma_frequency_eV": 4.48, "resistivity_times_mean_free_path_along_best_axis_1e-16_ohm_m2": 12.6, "resistivity_times_mean_free_path_along_worst_axis_1e-16_ohm_m2": 14.4}, "structure": {"cell": {"a": 8.144, "b": 7.598, "c": 8.142}, "sites": [["Pd", "2a", 0, 0, 0], ["Pd", "2a", 0, 0, 0.4926], ["Pd", "2b", 0.5, 0, 0.0019], ["Pd", "4c", 0.25, 0, 0.2373], ["Pd", "4d", 0, 0.2463, 0.2454], ["Pd", "4e", 0.5, 0.2291, 0.7339], ["Pd", "8f", 0.2507, 0.2429, 0.4957], ["In", "2b", 0.5, 0, 0.4596], ["In", "4c", 0.2378, 0, 0.757]], "relaxed_in": "r²SCAN", "starting_structure": "a calculated one from the Alexandria database"}, "ground_state": {"method": "r²SCAN", "program": "dft", "energy_above_hull_meV_per_atom": 35, "magnetic_order": "none"}, "notes_on_the_results": {"notes": ["The plasma frequency is 4.48 eV along a, 4.37 along c and 4.19 along b, with a root mean square of 4.35. On their own k-mesh, these sums have 0.52 states per eV and atom at the Fermi level.", "The resistivity times λ is 12.6 × 10⁻¹⁶ Ω m² along c, 12.8 along a and 14.4 along b, with a harmonic mean of 13.2."]}, "run_times": {"this_property": ["r²SCAN single point with band energies, 14 runs (16 atoms, 192 k-points): from 20 s (bands at 62 k-points) to 2.8 min (bands at 383 k-points) on 16 vCPUs, summing to 20 min.", "BoltzTraP2, band interpolation and Boltzmann transport, 5 runs (16 atoms, 11 bands): from 6 s (62 irreducible k-points) to 54 s (2,504 irreducible k-points) on 4 vCPUs (AMD EPYC), summing to 91 s.", "Together these used 5.5 vCPU-hours."]}}